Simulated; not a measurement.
{"formula": "Ni3Mn3Te2O16", "space_group": "Cm", "property": "relaxed structure and formation energy", "method": {"name": "r²SCAN+U (U = 2.4 eV on Ni and 1.7 eV on Mn)", "program": "dft", "known_error": "On oxides and halides with a U in our tests, it missed measured formation enthalpies by 0.03 eV per atom and volumes by 1% on average. Its competing phases and elements may have used any of our builds. Put on one zero, their energies agreed within 0.13 meV per atom in nine of ten, but about one magnetic run in fifty ended in another state."}, "notes": ["A learned potential took the relaxation's first steps, and DFT finished it. No distortion of lower symmetry was looked for, except any that an order of spins or orbitals brings, so the crystal may be unstable against one.", "The values with spin–orbit coupling rest on a further run, with no atom moved and the spins started along c. All the others leave it out.", "The hull is built from a list of measured and predicted phases of these elements, in the same method. Most of those were relaxed by a learned potential and then loosely by DFT, which in a few left the potential's cell as it was.", "The energies of the metals with a U, and of O₂, F₂ and Cl₂, each have a shift that is fitted to measured formation enthalpies.", "A label such as Ni1 counts that element's sites, in the structure's order.", "The formation energy is relative to Ni's fitted energy, Mn's fitted energy, trigonal Te and O₂'s fitted energy.", "In our tests on oxides, the gap in r²SCAN with a U missed measured ones by 0.5 eV on average, and was about as often too wide as too narrow.", "r²SCAN+U can choose the wrong magnetic order, or give one to a crystal that really has none."], "caution": "Some of these results are doubtful; see the notes after them.", "structure": {"cell": {"a": 10.116, "b": 5.692, "c": 9.077, "beta": 92.38}, "sites": [["Ni", "2a", 0, 0, 0], ["Ni", "4b", 0.0818, 0.2519, 0.4977], ["Mn", "2a", 0.3341, 0, 0.5019], ["Mn", "4b", 0.2536, 0.2517, 0.9991], ["Te", "2a", 0.502, 0, 0.7743], ["Te", "2a", 0.8384, 0, 0.2762], ["O", "2a", 0.0073, 0, 0.3786], ["O", "2a", 0.1701, 0, 0.5915], ["O", "2a", 0.1795, 0, 0.0947], ["O", "2a", 0.3407, 0, 0.8912], ["O", "2a", 0.4941, 0, 0.4026], ["O", "2a", 0.6434, 0, 0.6274], ["O", "2a", 0.6873, 0, 0.1233], ["O", "2a", 0.8225, 0, 0.8957], ["O", "4b", 0.0868, 0.2533, 0.8805], ["O", "4b", 0.2576, 0.2568, 0.3856], ["O", "4b", 0.4007, 0.27, 0.135], ["O", "4b", 0.4157, 0.2197, 0.6342]], "relaxed_in": "r²SCAN+U (U = 2.4 eV on Ni and 1.7 eV on Mn)", "before_relaxation": {"source": "a calculated one from the Alexandria database", "space_group": "Cm", "cell": {"a": 10.285, "b": 5.824, "c": 9.172, "beta": 92.34}, "sites": [["Ni", "2a", 0, 0, 0], ["Ni", "4b", 0.0845, 0.2526, 0.4989], ["Mn", "2a", 0.3363, 0, 0.5019], ["Mn", "4b", 0.2546, 0.2518, 0.9997], ["Te", "2a", 0.5034, 0, 0.7749], ["Te", "2a", 0.8403, 0, 0.2794], ["O", "2a", 0.008, 0, 0.3799], ["O", "2a", 0.1733, 0, 0.5918], ["O", "2a", 0.1781, 0, 0.0942], ["O", "2a", 0.3404, 0, 0.8919], ["O", "2a", 0.4958, 0, 0.4027], ["O", "2a", 0.6458, 0, 0.6329], ["O", "2a", 0.6891, 0, 0.125], ["O", "2a", 0.825, 0, 0.8959], ["O", "4b", 0.0862, 0.2539, 0.8839], ["O", "4b", 0.2583, 0.2576, 0.3864], ["O", "4b", 0.4022, 0.2717, 0.1359], ["O", "4b", 0.4179, 0.2188, 0.6361]]}}, "values": {"formation_energy_eV_per_atom": -1.316, "energy_above_hull_meV_per_atom": 109, "band_gap_eV": 0.14, "gap_is_direct": false, "least_direct_gap_eV": 0.64, "density_g_per_cm3": 5.42, "volume_Å3_per_atom": 10.88, "magnetic_order": "ferrimagnetic", "kind_of_order_is_decided_in_this_method": false, "net_moment_μB_per_formula_unit": 9.0, "formation_energy_with_spin_orbit_eV_per_atom": -1.311, "band_gap_with_spin_orbit_eV": 0.14, "dimensions_of_bonding": 3, "is_polar": true, "nearest_neighbours_Å": {"Mn–O": 1.85, "Ni–O": 1.86, "Te–O": 1.89}, "neighbours": {"Ni1": "6 O at 1.98 to 2.08 Å [NiO₆ octahedron, angles 78 to 102°]", "Ni2": "6 O at 1.86 to 2.14 Å [NiO₆ octahedron, uneven bonds, angles 80 to 100°]", "Mn1 and Mn2": "6 O at 1.85 to 1.96 Å [MnO₆ octahedron, angles 82 to 98°]", "Te1 and Te2": "6 O at 1.89 to 2.02 Å [TeO₆ octahedron, angles 79 to 98°]", "O1 and O6": "1 Te at 1.91 to 2.00 Å and 2 Ni at 1.93 Å", "O2 and O5": "2 Ni at 1.86 to 1.87 Å and 1 Mn at 1.88 Å", "O3 and O8": "2 Mn at 1.85 Å and 1 Ni at 1.98 to 1.99 Å", "O4 and O7": "2 Mn at 1.94 to 1.96 Å and 1 Te at 1.98 to 2.02 Å", "O9, O10, O11 and O12": "1 Te at 1.89 to 1.96 Å, 1 Mn at 1.90 to 1.96 Å and 1 Ni at 2.03 to 2.14 Å"}, "shortest_distances_of_other_pairs_Å": {"Ni–Ni": 2.82, "Mn–Mn": 2.83, "Ni–Mn": 2.87}, "lowest_mixture_of_other_formulas": [{"formula": "NiMnTeO6", "space_group": "P4_2nm", "share_of_atoms": 0.75, "formation_energy_eV_per_atom": -1.441, "structure_is_from": "Alexandria"}, {"formula": "NiMnO3", "space_group": "R-3", "share_of_atoms": 0.208, "formation_energy_eV_per_atom": -1.655, "structure_is_from": "the Materials Project"}, {"formula": "O2", "share_of_atoms": 0.042}], "energy_above_that_mixture_meV_per_atom": 109}, "notes_on_the_results": {"notes": ["Through its 6 O, Ni1 shares edges with 4 Mn and 1 Te, and corners with 2 Te. Through its 6 O, Ni2 shares edges with 2 Ni, 2 Mn and 1 Te, and corners with 2 Te. Through its 6 O, Mn1 shares edges with 4 Ni and 1 Te, and corners with 2 Te. Through its 6 O, Mn2 shares edges with 2 Ni, 2 Mn and 1 Te, and corners with 2 Te. Through its 6 O, Te1 shares edges with 2 Ni and 1 Mn, and corners with 2 Ni and 4 Mn. Through its 6 O, Te2 shares edges with 1 Ni and 2 Mn, and corners with 4 Ni and 2 Mn.", "No other structure of this formula was found to lie lower.", "The magnetic order is undecided, since the lowest states are too close to rank with confidence.", "Occupations of the d shells' natural orbitals, out of 1 for each spin, with U = 1.7 eV on Mn and 2.4 eV on Ni: Ni1, majority 1.00 × 2, 0.99 × 3 and minority 0.99 × 2, 0.98, 0.18, 0.14; Ni2, majority 1.00 × 2, 0.99 × 2, 0.64 and minority 1.00 × 2, 0.99, 0.33, 0.21; Mn1, majority 0.99 × 2, 0.98, 0.51, 0.50 and minority 0.33, 0.31, 0.13, 0.11, 0.10; Mn2, majority 0.99 × 3, 0.51, 0.48 and minority 0.34, 0.29, 0.16, 0.12, 0.10.", "The electrons with a U may settle in several states, and this is the lowest that a search found in this cell.", "The band gap runs from the top of the valence bands at the zone-boundary point k = (0.5, 0.5, −0.5) in the minority spin to the bottom of the conduction bands at the zone-boundary point k = (0.5, 0.5, −0.5) in the other. The least direct gap within one spin lies at the zone-boundary point k = (0.5, 0.5, −0.5). Here k is in the reciprocal axes of the conventional cell.", "Spin–orbit coupling changes the gap by at most a third, and on average narrows the direct gaps by under a third of the least one, so the bands are taken not to be inverted by it."]}, "run_times": {"relaxation_and_ground_state": ["The learned potential PET-OMat, first guess at the structure, which DFT may not use (24 atoms): 9 s on 4 vCPUs (AMD EPYC).", "r²SCAN+U single point, 66 runs (spin-polarised): from 17 s (24 atoms, 48 k-points) to 2.3 min (48 atoms, 192 k-points) on 16 vCPUs, summing to 38 min.", "r²SCAN+U single point, 13 runs (24 atoms): from 16 s (24 k-points, spin-polarised, light settings) to 79 s (36 k-points, spin-polarised) on 4 vCPUs (AMD EPYC), summing to 8.1 min.", "r²SCAN+U search for the lowest filling of the orbitals, 3 runs (24 atoms, spin-polarised, light settings): from 40 s (16 k-points) to 3.6 min (15 k-points) on 4 vCPUs (AMD EPYC), summing to 7.0 min.", "r²SCAN+U relaxation, 4 runs (spin-polarised): from 79 s (24 atoms, 160 k-points, 6 steps) to 1.9 min (48 atoms, 50 k-points, 6 steps) on 16 vCPUs (AMD EPYC), summing to 6.4 min.", "r²SCAN+U single point with band energies, 3 runs (24 atoms, spin-polarised): from 16 s (48 k-points, bands at 17 k-points) to 2.1 min (384 k-points, bands at 144 k-points) on 16 vCPUs (AMD EPYC), summing to 3.9 min.", "r²SCAN+U+SOC single point with band energies, 2 runs (24 atoms, 48 k-points): 56 s (bands at 17 k-points) and 71 s (with a search for the band edges over many further k-points) on 16 vCPUs (AMD EPYC).", "Together these used 15 vCPU-hours."]}}